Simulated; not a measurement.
{"formula": "La6Ni2Ir", "space_group": "P2_1/c", "property": "Mössbauer parameters", "of": {"nucleus": "193Ir"}, "method": {"name": "r²SCAN", "program": "dft", "known_error": "These runs use's own PAW data, which differ from the ground state's."}, "notes": ["Spin–orbit coupling is left out, which can move the gradients at and beside Ir. In our tests it moved some heavy elements' by next to nothing, and Bi's in Bi₂Se₃ by over half."], "values": {"sites": {"Ir": {"isomer_shift_mm_per_s": 3.94, "quadrupole_splitting_mm_per_s": 1.8, "Vzz_1e21_V_per_m2": 11.2, "asymmetry": 0.49, "Vzz_axis": "at 18° to its shortest bond (to La)"}}}, "structure": {"cell": {"a": 6.896, "b": 7.326, "c": 12.421, "beta": 120}, "sites": [["La", "4e", 0.0798, 0.071, 0.2471], ["La", "4e", 0.2728, 0.6783, 0.0908], ["La", "4e", 0.4017, 0.1812, 0.0727], ["Ni", "4e", 0.3293, 0.1058, 0.7839], ["Ir", "2a", 0, 0, 0]], "relaxed_in": "r²SCAN", "starting_structure": "a calculated one from the Alexandria database"}, "ground_state": {"method": "r²SCAN", "program": "dft", "energy_above_hull_meV_per_atom": 50, "magnetic_order": "none"}, "notes_on_the_results": {"notes": ["The parameters are for atoms at rest. Velocities are for the γ ray of 73 keV. The splitting has the sign of eQVzz, for the ground level's tabulated quadrupole moment Q of +751 mb (Stone, IAEA, INDC(NDS)-0833, 2021).", "By Löwdin's projections in the DFT code, Ir's d orbitals hold 8.06 electrons, and dxy + dx²−y² − (dxz + dyz)/2 − dz² is +0.01, with z along the axis of Vzz. These counts move charge from anions to cations, so they compare only between sites with like neighbours, and to about 0.03 electron. A positive imbalance makes Vzz more positive, but uneven p orbitals, which aren't counted, often outweigh it.", "The isomer shift is against Ir metal, from the density at the nucleus by a straight line that is fitted to the measured shifts of 7 sites. So few sites make the known error itself unsure, and five of them are complex ions, which we calculated in salts of our own choice."]}, "run_times": {"this_property": ["r²SCAN single point with electric field gradients (18 atoms, 360 k-points): 3.9 min on 16 vCPUs (Intel Xeon).", "r²SCAN single point with electric field gradients on a coarser k-mesh as a check (18 atoms, 168 k-points): 2.0 min on 4 vCPUs (Intel Xeon).", "r²SCAN single point (18 atoms, 168 k-points): 59 s on 16 vCPUs (Intel Xeon).", "Together these used 87 vCPU-minutes."]}}